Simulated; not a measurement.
{"molecule": "ReCl5", "what": "The cross section and rate for the ionisation of rhenium pentachloride by electrons, with its polarisability, in the gas", "formula": "Cl5Re", "about": "Each species is calculated as one molecule in vacuum, in its lowest form found. Molecules are chosen to fill series, and some have never been made.", "series": ["The ions of MCl5, in the gas", "The ions of ReX5, in the gas", "The ions of ReClₙ, in the gas"], "method": {"structure": "The lowest form found of the neutral, a triplet, from starts that the learned potential OrbMol-v2 proposed. It was relaxed in ωB97X-D3(BJ), in PySCF.", "cross_section": "The binary-encounter-Bethe (BEB) model of Kim and Rudd (Phys. Rev. A 50, 3954), a formula with no fitted constant, on the binding and kinetic energies of Hartree–Fock orbitals from PySCF 2.15.1. Those are in def2-TZVP. The level with the largest share (68%) of the orbital that ωB97X-D3(BJ)'s ion lacks is moved to ωB97M-V's vertical ionisation energy, as is any that lies above that, and the others keep Hartree–Fock's energies, which are often too deep. The rates depend strongly on those levels, so they're rougher than the peak. It's the total over all the ions that a collision gives, but leaves out excitation followed by autoionisation. Orbitals of like energies are listed together. Atoms beyond Ne have that basis uncontracted, and SBKJC core potentials, after Huo and Kim (Chem. Phys. Lett. 319, 576). Ionisation from those cores is left out.", "on_G₀W₀'s_levels": "The same sum, on ωB97X-D3(BJ)'s orbitals in that basis, with their binding energies from PySCF's G₀W₀ (density-fitted, by analytic continuation), and with no level moved. Each estimates a band of the photoelectron spectrum, without spin–orbit coupling, though beyond about 20 eV a real band often breaks up into satellites. Levels that DFT puts deeper than 40 eV only keep DFT's energies, and are marked so. A level's make-up is Löwdin's, in the free atoms' orbitals. Each spin has levels of its own, which only roughly stand for the ion's multiplets.", "dipole_and_polarisability": "ωB97M-V without its VV10 term, in PySCF, with all electrons in x2c-TZVPPall and diffuse functions. The polarisability is the electronic part alone, from the dipole in small static fields."}, "checks_against_measurements": ["On 1 measured peak cross section of a transition metal's compound, BEB on Hartree–Fock's levels is off by 0.30 Å² (2.0%), but that is too few to judge. BEB on G₀W₀'s levels is off by 9.7%.", "The rates, and the cross sections away from the peak, aren't checked.", "On 23 measured first photoelectron bands of transition metals' compounds (mostly closed shells), G₀W₀ is off by a mean of 0.25 eV (2.6%) and at most 0.7 eV, which passes the limit of 5% that was set beforehand. Their deeper levels aren't checked.", "On 16 measured polarisabilities (of hydrides, halides, three metallocenes and OsO4), ωB97M-V is off by a mean of 0.31 Å³ (3.6%), which passes the limit of 6% that was set beforehand, as do its trends. It had no case like this one, so this counts as unchecked."], "vertical_ionisation_energy_eV": {"ωB97M-V": 9.69, "PBE0-D3(BJ)": 9.36, "r²SCAN-D4": 9.04, "B2GP-PLYP-D3(BJ)": 9.11, "CCSD(T)": 9.38}, "Hartree–Fock_orbitals_[binding_eV,kinetic_eV,electrons]": [[11.8, 34.0, 2, "moved to the ionisation energy"], [12.0, 25.7, 2], [12.3, 23.7, 2], [12.6, 27.0, 2], [12.8, 24.3, 2], [13.0, 32.3, 2], [13.6, 23.9, 1], [13.9, 24.1, 1], [14.7, 22.7, 5], [15.0, 23.3, 1], [15.5, 21.8, 2], [15.9, 27.4, 1], [16.5, 28.7, 3], [17.0, 25.7, 2], [17.0, 31.0, 2], [18.2, 38.1, 2], [29.2, 15.7, 3], [29.7, 15.8, 1], [30.9, 16.6, 4], [31.4, 14.7, 2], [60.3, 54.1, 1], [61.6, 53.9, 2], [65.1, 53.4, 3], [104.6, 40.2, 1], [107.4, 39.6, 1]], "BEB_cross_section_Å²": {"10 eV": 0.0413, "12 eV": 0.325, "15 eV": 1.92, "20 eV": 6.35, "30 eV": 12.6, "50 eV": 17.7, "70 eV": 18.8, "100 eV": 18.2, "200 eV": 14.4, "500 eV": 8.35, "1000 eV": 5.04}, "its_peak": {"eV": 74, "Å²": 18.8}, "BEB_rate_coefficient_for_Maxwellian_electrons_m³_per_s": {"kT = 2 eV": {"value": 3.1e-16, "with_the_methods'_highest_and_lowest_ionisation_energies": [3.1e-16, 3.8e-16]}, "kT = 3 eV": {"value": 2.9e-15, "with_the_methods'_highest_and_lowest_ionisation_energies": [2.9e-15, 3.3e-15]}, "kT = 5 eV": {"value": 2.2e-14, "with_the_methods'_highest_and_lowest_ionisation_energies": [2.2e-14, 2.3e-14]}, "kT = 10 eV": {"value": 1.2e-13, "with_the_methods'_highest_and_lowest_ionisation_energies": [1.2e-13, 1.3e-13]}}, "on_G₀W₀'s_levels": {"G₀W₀_levels_[binding_eV,kinetic_eV,electrons,make-up]": [[9.7, 42.5, 2, "60% Cl 3p, 39% Re 5d"], [11.0, 26.4, 2, "98% Cl 3p"], [11.3, 24.1, 2, "99% Cl 3p"], [11.6, 27.9, 4, "96% Cl 3p"], [11.7, 24.4, 2, "99% Cl 3p"], [12.6, 24.4, 2, "99% Cl 3p"], [13.5, 23.1, 6, "97% Cl 3p"], [14.1, 23.3, 2, "74% Cl 3p, 26% Re 5d"], [14.3, 28.3, 1, "65% Cl 3p, 24% Re 5d"], [14.9, 29.8, 3, "63% Cl 3p, 29% Re 5d"], [14.9, 30.8, 2, "52% Re 5d, 47% Cl 3p"], [15.2, 31.3, 2, "59% Cl 3p, 36% Re 5d"], [15.5, 25.9, 2, "75% Cl 3p"], [24.5, 15.8, 3, "94% Cl 3s"], [24.9, 15.9, 1, "85% Cl 3s"], [25.9, 16.7, 4, "93% Cl 3s"], [26.4, 14.7, 2, "80% Cl 3s"], [55.6, 53.8, 3, "98% Re 5p", "DFT's"], [57.1, 53.6, 3, "98% Re 5p", "DFT's"], [94.6, 40.5, 2, "98% Re 5s", "DFT's"]], "BEB_cross_section_Å²": {"10 eV": 0.0319, "12 eV": 0.583, "15 eV": 3.19, "20 eV": 8.79, "30 eV": 15.9, "50 eV": 21.4, "70 eV": 22.2, "100 eV": 21.3, "200 eV": 16.5, "500 eV": 9.47, "1000 eV": 5.69}, "its_peak": {"eV": 69, "Å²": 22.2}, "BEB_rate_coefficient_for_Maxwellian_electrons_m³_per_s": {"kT = 2 eV": 4.7e-16, "kT = 3 eV": 4.3e-15, "kT = 5 eV": 3e-14, "kT = 10 eV": 1.6e-13}, "agreement": "Its first level, at 9.72 eV, is 1% below ωB97M-V's vertical ionisation energy without its spin–orbit shift. Its peak is 18% above that on Hartree–Fock's levels, and its rate at kT = 3 eV is 48% above theirs."}, "in_ωB97M-V": {"dipole_moment_D": 0.01, "mean_polarisability_Å³": 17.8}, "atoms_in_ωB97X-D3(BJ)_Å": "Re 0.000 0.000 0.000; Cl 1.349 0.170 1.846; Cl -1.353 -0.168 -1.844; Cl -0.615 2.094 0.262; Cl -1.132 -1.611 0.976; Cl 1.751 -0.484 -1.237", "run_times": ["ωB97X-D3(BJ) relaxations of a neutral species, with its vibrations, and its single points in four functionals and with spin–orbit coupling, and its ions at that structure, its Hartree–Fock orbitals and its dipole in small fields, in PySCF (6 atoms): 2,001 s on 8 vCPUs (AMD EPYC).", "ωB97X-D3(BJ) single points of a neutral and its cation, with the neutral's Hartree–Fock orbitals and G0W0 levels, in PySCF (6 atoms): 337 s on 8 vCPUs (AMD EPYC)."]}